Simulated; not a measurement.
{"formula": "GaAs", "space_group": "F-43m", "property": "point defect", "of": {"defect": "Gd on Ga's site"}, "method": {"name": "DD-RSH-CAM supercell at one k-point, with the atoms relaxed from where r²SCAN left them after a search in PBEsol, and corrected for its size, with the 4f electrons of Gd held in the core, as many as Gd³⁺ has", "program": "VASP 6.6.1, with our DFT code for the band gap and the permittivities, and pydefect 0.10.1 for the correction", "known_error": "This sort of defect wasn't checked systematically, but donors' levels deeper than 0.1 eV were 0.4 eV from measured ones on average, and anion vacancies' 0.2 eV; any level at which the 4f shell of Gd gains or loses an electron is missing, and so is any charge that needs one; those tests had no relaxation in the hybrid. This method failed a later check on impurities of many sorts, though it would have passed without the cases in Ge. It missed 6 of 24 measured levels, and we allowed at most a fifth. With each missed one put at a band edge, it was off by 19% of the gap on average, and a guess of mid-gap by 28%. That leaves out 82 more, which it hadn't settled or hadn't been run for. Of the 17 in hosts other than Ge it missed 3, and was off by 14%, against that guess's 25%."}, "notes": ["VASP then relaxed the perfect cell and five of the defect's structures in DD-RSH-CAM, on the same lattice. The perfect cell's atoms hardly moved. The valence-band top is the perfect cell's highest level, moved by r²SCAN's step from its k-point to the true top, and the gap of 1.5 eV is DD-RSH-CAM's by our DFT code. DD-RSH-CAM's share of exact exchange falls from 100% at short range to 9% at long range, which is the inverse of the crystal's electronic permittivity, and is half way between at 0.4 Å.", "An electron that might trap itself beside it wasn't sought. This Gd has no valence electron left to give once the defect's charge is 0, so at +2 the further holes are on the host's atoms. Only the nearest neighbours are listed, so longer bonds may be left out."], "caution": "Some of these results are doubtful; see the notes after them.", "values": {"stable_charges": null, "transition_levels": null}, "structure": {"cell": {"a": 5.666}, "sites": [["Ga", "4a", 0, 0, 0], ["As", "4c", 0.25, 0.25, 0.25]], "relaxed_in": "r²SCAN", "starting_structure": "a measured one from the Crystallography Open Database"}, "ground_state": {"method": "r²SCAN", "program": "our DFT code", "energy_above_hull_meV_per_atom": 0, "magnetic_order": "none"}, "notes_on_the_results": {"notes": ["Charges from +2 to −2 were calculated, in a supercell of 54 atoms whose images lie 12.0 Å apart. There, at one mean-value k-point, away from Γ, VASP relaxed 16 defect structures with PBEsol, and then, with r²SCAN, the best at each charge that the defect held. A relaxation stops, often at its first step in the second functional, once it is predicted to gain under 4 meV more in the first or 8 meV in the second, and that gain is counted. One that runs out of steps may have up to 50 meV left. The size correction (after Kumagai and Oba) uses a static permittivity of 13.6.", "The defect's levels aren't settled, since the search for a trapped hole found only one that has at most a quarter of its orbital on any one atom, and whose depth this method can't give. What follows is what came out all the same, and none of it is settled.", "As the Fermi level rises through the gap, the defect's charge goes from +2 to +1, then 0. (+2/+1) lies 0.03 eV above the valence-band top and 1.50 eV below the conduction-band bottom. (+1/0) lies 0.06 eV above the valence-band top and 1.47 eV below the conduction-band bottom.", "Counting from the valence-band top, the study from r²SCAN's energies, in HSE06's gap of 1.4 eV, has no level in the gap.", "At a charge of 0, it has 4 As at 2.66 to 2.70 Å, where Ga had 4 As at 2.45 Å, and lies 0.3 Å off the site. At a charge of +1, with one unpaired electron and 72% of the atoms' spin on three As and one Gd, it has 4 As at 2.69 to 2.78 Å, where Ga had 4 As at 2.45 Å, and lies 0.7 Å off the site. At a charge of +2, it has 4 As at 2.74 to 2.86 Å, where Ga had 4 As at 2.45 Å, and lies 1.1 Å off the site, and 2 As atoms have moved 0.7 Å away from the defect's site.", "The defect's own relaxation in DD-RSH-CAM gained 0.04 eV at +2, 0.04 eV at +1, 0.03 eV at 0, 0.04 eV at −1 and 0.40 eV at −2. At a charge of +1 a carrier has a wide orbital, which in so small a cell gains up to 0.15 eV too much by exchange with itself, so it may be bound that much less.", "The 4f electrons of Gd are held in the core, so any band edge, level or trapping that they would bring is left out. That near the valence-band top, and at so high a charge, (+2/+1) may not lie in the gap at all, given the error of the correction for the cell's size.", "No functional gave this defect settled charges or levels, so there are none to compare.", "Across a series of dopants on Ga's site in this crystal, r²SCAN, HSE06 and DD-RSH-CAM mostly agree on the trend of the levels that all three give as values. Among 19 dopants, 142 pairs of those levels have the same charges and lie at least 5% of the gap apart in some functional, and all three put 128 of these pairs in the same order. That leaves out any level that one of them doesn't settle, on which they may agree less. On whether a dopant can turn positive, negative, both or neither anywhere in the gap, they agree for 26 of the 29 whose stable charges all three give.", "The remaining notes are on the crystal's structure and ground state.", "At its size, the gap in r²SCAN is typically 20 to 40% too narrow, by our tests, and can be under half the real one."]}, "run_times": {"this_property": ["Our DFT code, r²SCAN DFPT permittivity and Born charges with their ground state (2 atoms, 8×8×8 k-mesh, further k-points of its own for the field's response): 8 s on 4 vCPUs (Intel Xeon).", "Our DFT code, RPA@r²SCAN dielectric matrix at one q-point with its ground state (2 atoms, 2×2×2 k-mesh, 408 empty bands, 150 eV screening cutoff): 3 s on 4 vCPUs (Intel Xeon).", "Our DFT code, DD-RSH-CAM single point (2 atoms, 7×7×7 k-mesh): 7 s on 16 vCPUs (Intel Xeon).", "Our DFT code, DD-RSH-CAM's screened stand-in single point with band energies (2 atoms, 7×7×7 k-mesh, bands at 1 k-point): 9 s on 16 vCPUs (Intel Xeon).", "Our DFT code, r²SCAN single point (2 atoms, 6×6×6 k-mesh): 3 s on 4 vCPUs (AMD EPYC).", "Our DFT code, HSE06 single point with band energies (2 atoms, 7×7×7 k-mesh, bands at 1 k-point): 8 s on 16 vCPUs (AMD EPYC).", "Our DFT code, r²SCAN single point with band energies (2 atoms, 7×7×7 k-mesh, bands at 4 k-points): 4 s on 4 vCPUs (AMD EPYC).", "Our DFT code, r²SCAN DFPT Γ-point phonons, permittivity and Born charges with their ground state (2 atoms, 8×8×8 k-mesh, further k-points of its own for the field's response): 16 s on 4 vCPUs (Intel Xeon).", "pydefect, finite-size charge corrections, 26 runs: 2 to 3 s each on 4 vCPUs, summing to 56 s.", "Its runs, timed or not, include those on the perfect crystal, and the semilocal search for the defect's structures."]}}